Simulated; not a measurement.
{"material": "Fm-3m Ir₂P(110) on Pm-3m MgPd(110)", "family": "joints between two conductors", "design": {"substrate": "MgPd", "film": "Ir2P", "fit": 1}, "method": "One abrupt interface between two stoichiometric slabs in vacuum, at 0 K, with the film strained to the substrate. Each crystal was relaxed beforehand in r²SCAN+rVV10 in VASP. The learned potential PET-MAD ranked its faces and endings, and with D3 chose the arrangement, and but for a ferromagnet set the film's thinning and inner displacements and each slab's far face, which DFT holds as they are. r²SCAN+rVV10 in our DFT code (PAW, 480 eV, dipole correction) relaxed up to 6 Å on each side of the interface, and the same atoms of each slab alone, for up to three pairs of endings. The values are those of the pair with the highest work of separation less what its two cuts cost in the potential.", "check_against_measurements": {"summary": "The works were compared with published values for 30 pairs. The 6 pairs of solid elements, whose values rest on estimated surface energies, were 0.27 J/m² off (root mean square), but the 24 of a metal on a carbide, nitride or boride, mostly measured as liquid drops and then raised by 28% (the median by which the solid metals' calculated surface energies exceed their liquids' measured surface tensions), were 1.3 J/m² too high on average, and their differences hardly beat predicting none (1.15 against 1.26 J/m²). The work functions of 41 faces, nearly all of elements, were 0.31 eV off, and 0.11 eV too low on average. Works between other compounds, and the distance, are unchecked. About a fifth of the library was added after this comparison: most of its magnets, ordered alloys and semimetals, every crystal of over 24 atoms, and those with Pr, Nd or a noble gas.", "properties": {"work of separation": {"bar": "missed, with an error in a change of 1.18 J/m², against a bar of 0.45 and 1.44 for predicting no change", "least_change_taken_as_resolved": "1.45 J/m²"}, "contact potential": {"bar": "missed, with an error in a change of 0.41 eV, against a bar of 0.30 and 0.82 for predicting no change", "least_change_taken_as_resolved": "0.45 eV"}}}, "warnings": ["Nothing tests whether the two crystals would react, or whether this interface could be grown. Other faces, endings or oxygen contents can give very different values."], "substrate": {"formula": "MgPd", "space_group": "Pm-3m", "lattice_lengths_A": [3.142, 3.142, 3.142], "face": "(110)", "cells_in_the_ending": 1, "outer_planes_before_relaxing": "MgPd, MgPd at 2.2 Å", "bare_work_function_eV": 4.19}, "film": {"formula": "Ir2P", "space_group": "Fm-3m", "lattice_lengths_A": [5.531, 5.531, 5.531], "face": "(110)", "cells_in_the_ending": 1, "outer_planes_before_relaxing": "Ir₂P, Ir₂P at 2.0 Å", "bare_work_function_eV": 5.15}, "fit": "2 cells of Ir₂P(110) on 3 of MgPd(110), with [001] along [1-11], in 41.9 Å² and 72 atoms; the film is strained by −1.6% and −1.6% in the plane and +1.8% along its normal", "values": {"work_of_separation_J_per_m2": 3.05, "shortest_distance_across_A": 2.5, "contact_potential_eV": 0.96}, "standard_errors": {}, "definitions": {"work_of_separation_J_per_m2": "The energy to part the interface into two relaxed slabs, with the film still strained.", "shortest_distance_across_A": "The shortest distance between an atom of the substrate and one of the film.", "contact_potential_eV": "The film's work function less the substrate's, on the bare faces that join."}, "search": ["the learned potential PET-MAD, with D3's dispersion, relaxed 32 placings, and has a work of separation of 3.29 J/m² for this one", "MgPd ends, before relaxing and in one cell of its face, in MgPd, MgPd at 2.2 Å", "Ir₂P ends, before relaxing and in one cell of its face, in Ir₂P, Ir₂P at 2.0 Å"], "other_endings": [], "bonding": "shortest distance across 2.50 Å (P–Pd, the film's atom first); contacts within 1.17 times their covalent radii and 0.7 Å of both atoms' shortest: P–Pd 4.8 per nm² at 2.50–2.63 Å, Ir–Mg 14.3 per nm² at 2.57–2.98 Å, Ir–Pd 14.3 per nm² at 2.70–3.08 Å, P–Mg 4.8 per nm² at 2.79–2.88 Å", "structure": {"cell_A": [[3.142, 4.444, 0.0], [-6.284, 4.444, 0.0], [0.0, 0.0, 38.4]], "symbols": "Mg Pd Mg Pd Mg Pd Mg Pd Mg Pd Mg Pd Mg Pd Mg Pd Mg Pd Mg Pd Mg Pd Mg Pd Mg Pd Mg Pd Mg Pd Mg Pd Mg Pd Mg Pd Ir Ir P Ir Ir P Ir Ir P Ir Ir P Ir Ir P Ir Ir P Ir Ir P Ir Ir P Ir Ir P Ir Ir P Ir Ir P Ir Ir P", "substrate_atoms": 36, "positions_from_the_learned_potential_A": [[-3.14, 6.67, 7.56], [-1.57, 4.44, 7.79], [-3.14, 4.44, 9.89], [-1.57, 6.66, 9.85], [-3.14, 6.67, 12.07], [-1.57, 4.44, 12.07], [-3.16, 4.45, 14.27], [-1.58, 6.67, 14.25], [-3.11, 6.69, 16.46], [-1.65, 4.42, 16.47], [-3.23, 4.26, 18.87], [-1.66, 6.56, 18.73], [-0.0, 2.22, 7.56], [-4.71, 4.44, 7.79], [-3.14, 8.89, 9.89], [-4.71, 6.66, 9.85], [0.0, 2.22, 12.07], [-4.71, 4.44, 12.07], [-6.27, 4.46, 14.28], [1.59, 2.24, 14.26], [0.03, 2.25, 16.45], [-4.68, 4.48, 16.52], [0.1, 0.27, 18.78], [1.71, 2.42, 18.6], [-3.14, 2.22, 7.56], [1.57, 4.44, 7.79], [0.0, 4.44, 9.89], [-1.57, 2.22, 9.85], [-3.14, 2.22, 12.07], [1.57, 4.44, 12.07], [-0.01, 4.45, 14.29], [-1.58, 2.23, 14.28], [-0.07, 6.64, 16.45], [1.62, 4.47, 16.47], [-0.05, 4.38, 18.56], [-1.65, 2.17, 18.53], [-2.78, 4.52, 30.82], [1.9, 4.47, 30.81], [-2.01, 2.27, 30.84], [0.35, 5.61, 28.86], [-1.23, 3.38, 28.86], [1.13, 3.38, 28.89], [0.35, 2.27, 26.89], [-1.23, 6.71, 26.89], [-2.01, 2.27, 26.88], [0.35, 5.61, 24.91], [-1.23, 3.38, 24.92], [1.13, 3.38, 24.91], [0.34, 2.29, 22.93], [1.9, 4.5, 22.92], [-2.01, 2.28, 22.91], [0.38, 5.66, 20.87], [-1.22, 3.4, 20.89], [1.13, 3.38, 20.97], [0.37, 2.3, 30.82], [-1.24, 6.69, 30.81], [-5.15, 4.5, 30.84], [-2.79, 7.83, 28.86], [-4.37, 5.6, 28.86], [-2.01, 5.61, 28.89], [-2.8, 4.5, 26.89], [1.91, 4.49, 26.89], [-5.16, 4.49, 26.88], [-2.8, 7.83, 24.89], [-4.38, 5.59, 24.9], [-2.02, 5.6, 24.92], [-2.79, 4.49, 22.94], [-1.21, 6.7, 22.94], [-5.17, 4.48, 22.88], [-2.83, 7.78, 20.95], [-4.36, 5.56, 20.96], [-1.98, 5.59, 20.99]], "relaxed_positions_A": [[-3.14, 6.67, 7.56], [-1.57, 4.44, 7.79], [-3.14, 4.44, 9.89], [-1.57, 6.66, 9.85], [-3.14, 6.67, 12.07], [-1.57, 4.44, 12.07], [-3.16, 4.45, 14.29], [-1.58, 6.66, 14.26], [-3.11, 6.69, 16.49], [-1.64, 4.42, 16.49], [-3.23, 4.27, 18.91], [-1.65, 6.57, 18.77], [-0.0, 2.22, 7.56], [-4.71, 4.44, 7.79], [-3.14, 8.89, 9.89], [-4.71, 6.66, 9.85], [0.0, 2.22, 12.07], [-4.71, 4.44, 12.07], [-6.26, 4.46, 14.29], [1.59, 2.24, 14.27], [0.04, 2.25, 16.47], [-4.7, 4.48, 16.54], [0.1, 0.27, 18.85], [1.7, 2.42, 18.64], [-3.14, 2.22, 7.56], [1.57, 4.44, 7.79], [0.0, 4.44, 9.89], [-1.57, 2.22, 9.85], [-3.14, 2.22, 12.07], [1.57, 4.44, 12.07], [-0.0, 4.45, 14.3], [-1.58, 2.23, 14.28], [-0.07, 6.65, 16.48], [1.62, 4.48, 16.48], [-0.05, 4.4, 18.6], [-1.63, 2.18, 18.54], [-2.77, 4.52, 30.89], [1.9, 4.46, 30.89], [-2.01, 2.27, 30.91], [0.35, 5.6, 28.93], [-1.23, 3.37, 28.93], [1.13, 3.38, 28.96], [0.35, 2.27, 26.96], [-1.23, 6.7, 26.96], [-2.01, 2.26, 26.95], [0.35, 5.6, 24.97], [-1.22, 3.38, 24.98], [1.14, 3.38, 24.96], [0.33, 2.28, 22.97], [1.89, 4.5, 22.95], [-2.0, 2.27, 23.0], [0.38, 5.68, 20.9], [-1.21, 3.39, 20.92], [1.12, 3.38, 21.02], [0.37, 2.3, 30.89], [-1.24, 6.69, 30.89], [-5.15, 4.49, 30.91], [-2.79, 7.83, 28.93], [-4.37, 5.59, 28.93], [-2.01, 5.6, 28.96], [-2.79, 4.49, 26.96], [1.91, 4.48, 26.96], [-5.15, 4.49, 26.95], [-2.8, 7.82, 24.95], [-4.38, 5.59, 24.96], [-2.02, 5.6, 24.96], [-2.78, 4.47, 22.98], [-1.2, 6.69, 22.98], [-5.16, 4.47, 22.94], [-2.84, 7.77, 21.01], [-4.36, 5.56, 21.01], [-1.98, 5.58, 21.04]], "largest_force_eV_per_A": 0.017}, "run_times": ["structure search with the learned potential PET-MAD and D3 (72 atoms): 134 s on 16 vCPUs (AMD EPYC).", "r²SCAN+rVV10 relaxation of a slab in our DFT code, 3 runs (36 to 72 atoms): 34 to 112 s each on 16 vCPUs (AMD EPYC, Intel Xeon).", "r²SCAN+rVV10 single point of a slab in our DFT code, 3 runs (36 to 72 atoms): 21 to 147 s each on 16 vCPUs (AMD EPYC)."]}